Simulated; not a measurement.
{"material": "amorphous La₅₃Si₂₆Al₂₁ oxide", "nominal_atomic_percent": {"Al": 7.98, "La": 20.15, "O": 61.98, "Si": 9.89}, "how_its_cells_were_made": "The learned potential PET-MAD-S 1.6 cooled 6 melts of about 100 atoms (starting temperature 3800 to 4300 K) at 84 to 95 K/ps, with its pressure corrected to DFT's, to 45% of their starting temperature, and then to 300 K in a few ps. VASP, in r²SCAN+rVV10 without spin, then relaxed each glass's atoms and volume at 0 K. Springs kept the hot anions from pairing. So fast a quench leaves more disorder than a real glass has, and the composition may really crystallise or unmix.", "cells": 6, "density": {"method": "The volume that VASP's r²SCAN+rVV10 gave after the learned potential's quench.", "known_error": "It was 4% from the measured density (root mean square) in 45 oxide glasses and dense films.", "g_per_cm3": 4.9}, "thermal_conductivity": {"method": "Calculated by the harmonic theory of Allen and Feldman, in r²SCAN+rVV10 without spin, by our plane-wave PAW DFT code. That relaxed each cell's atoms again at its volume, to 0.003 eV/Å, and found its force constants by perturbation theory, at 500 eV and Γ. They were interpolated to 4×4×4 wavevectors, with the long-ranged forces of the Born charges. A mode's diffusivity sums its couplings to the others by the heat flux, and we gave that sum's delta function a Gaussian's standard deviation of 1.1 meV, which is four spacings of the lower half of the modes. The modes have Bose–Einstein statistics, and the structure is frozen at every temperature. Anharmonicity, the long free paths of sound waves, any electrons' heat and a film's interfaces are left out.", "known_error": "It usually reads low, and it failed its check on films. For about 55 bulk oxide glasses at room temperature, it gave a median 0.8 of the measured value, and 0.65 to 1.1 for eight in ten. About a quarter of those were measured as diffusivities, which we multiplied by our own heat capacities. For 19 oxide and nitride films the median was 0.8 too, but that range was 0.5 to 1.6, and it predicted the changes between one laboratory's films no better than assuming none. In–Zn and In–Ga–Zn oxides read 0.45 to 0.75, and no oxide of Hf or Zr could be checked. Other temperatures are nearly unchecked, and the cold values can be much lower still, as Si₃N₄'s was at 100 K.", "numerical_tests": "In tests on three to fourteen oxide cells each, other k-points, a higher cutoff or HSE06 moved the value at 300 K by under 2%. Twice the atoms moved Al₂O₃'s by 2%, and SiO₂'s by −1 ± 8%. VASP's force constants, with our own sum, agreed within 3% in two cells.", "cautions": ["Some of these results are doubtful; see the notes after them."], "at_300_k_w_per_m_k": 0.679, "its_standard_error_over_the_cells": 0.01, "by_cell_at_300_k_w_per_m_k": {"1": 0.693, "2": 0.674, "3": 0.7, "4": 0.625, "5": 0.683, "6": 0.7}, "thermal_diffusivity_at_300_k_mm2_per_s": 0.326, "by_temperature_w_per_m_k": {"100 K": 0.376, "150 K": 0.5, "200 K": 0.583, "250 K": 0.639, "300 K": 0.679, "400 K": 0.729, "500 K": 0.757, "600 K": 0.775}, "notes_on_the_results": {"cautions": ["In cells 2 and 5, some interpolated modes away from Γ are imaginary, and are left out."]}}, "minimum_thermal_conductivity": {"method": "Cahill and Pohl's formula, for comparison, with the speeds of sound from Voigt's averages of VASP's r²SCAN+rVV10 elastic constants. For those a learned potential proposed how the ions follow a strain.", "known_error": "For about 75 oxides and nitrides, the value at 300 K was a median 1.0 times the measured one, and 0.7 to 1.6 for eight in ten. Such cells' Young's moduli average about a fifth under the measured ones, so the speeds are probably a tenth low.", "longitudinal_and_transverse_speeds_km_per_s": [4.96, 2.53], "at_300_k_w_per_m_k": 0.85, "at_high_temperature_w_per_m_k": 0.94}, "thermodynamics": {"method": "Our harmonic sums over the same r²SCAN+rVV10 modes of our DFT code, at constant volume.", "known_error": "They weren't checked against measurements. They leave out anharmonicity, expansion, the glass transition and the configurational entropy.", "heat_capacity_j_per_g_k": {"100 K": 0.192, "150 K": 0.276, "200 K": 0.339, "250 K": 0.388, "300 K": 0.425, "400 K": 0.476, "500 K": 0.507, "600 K": 0.527}, "vibrational_entropy_at_300_k_j_per_k_and_mole_of_atoms": 20.4, "zero_point_energy_mev_per_atom": 73.7}, "vibrations": {"method": "Our sums over the same harmonic r²SCAN+rVV10 modes and Allen–Feldman diffusivities of our DFT code, with the cells pooled. A participation ratio is 1 where all atoms share a mode's energy equally.", "known_error": "They weren't checked against measurements. In four cells of various glasses, VASP's wavenumbers agreed within about 5 cm⁻¹ (root mean square). So small a cell describes the lowest band poorly, and overstates a localised mode's participation ratio.", "columns": ["per cent of the modes", "their mean diffusivity in mm²/s", "per cent of the conductivity at 300 K", "their mean participation ratio at Γ", "per cent of the infrared intensity at Γ, by the Born charges of every cell"], "by_wavenumber_per_cm": {"0 to 100": [11.1, 0.558, 25.8, 0.2, 1.5], "100 to 200": [19.3, 0.348, 27.1, 0.34, 10.6], "200 to 300": [16.2, 0.278, 16.8, 0.39, 14.5], "300 to 400": [13.1, 0.318, 13.9, 0.35, 12.6], "400 to 500": [10.8, 0.31, 9.7, 0.38, 11.2], "500 to 600": [7.3, 0.215, 3.9, 0.3, 4.7], "600 to 700": [4.4, 0.088, 0.8, 0.15, 5.2], "700 to 800": [3.7, 0.059, 0.3, 0.08, 6.6], "800 to 900": [6.1, 0.081, 0.6, 0.09, 13.9], "900 to 1000": [6.1, 0.149, 0.9, 0.11, 14.0], "1000 to 1100": [1.9, 0.138, 0.2, 0.06, 4.9], "1100 to 1200": [0.1, 0.068, 0.0, 0.02, 0.2]}}, "dielectric_response": {"method": "Perturbation theory in r²SCAN+rVV10 by our DFT code, on a shifted 2×2×2 mesh, with the ions' part from the harmonic modes at Γ. One soft mode can dominate that part in a cell, so these are medians over every cell.", "known_error": "These weren't themselves checked against measurements. In 356 oxide cells both constants were a median 2% above those of a method in VASP, whose static constant erred by about 25% against measured oxides. That one was 1.6 to 1.8 times too high for five of nine films with much La or Zr, and only 0.4 to 0.6 of the four highest measured constants, those of Nb₂O₅, SrTa₂O₆, LaLuO₃ and a bismuth borate.", "electronic_dielectric_constant": 3.45, "static_dielectric_constant": 16.5, "mean_born_charges_e": {"Al": 2.68, "La": 4.0, "O": -2.15, "Si": 3.16}}, "run_times": ["r²SCAN+rVV10 relaxation, perturbation theory with a field and Allen–Feldman sums in our DFT code, 6 runs (97 to 100 atoms): 476 to 935 s each on 16 vCPUs (AMD EPYC)."]}